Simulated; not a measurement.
{"formula": "Ti7Rh", "space_group": "Immm", "property": "magnetic ground state among collinear orders", "method": {"name": "r²SCAN", "program": "dft", "known_error": "On metals with no moment on V to Ni or in an f shell in our tests, it told rightly whether a magnet has a net moment or is an antiferromagnet in 4 of 7, gave moments to 7 of 18 that have no magnetic order, and made weak magnets' moments several times too large. Its competing phases and elements may have used one too. Put on one zero, their energies agreed within 0.13 meV per atom in nine of ten, but about one magnetic run in fifty ended in another state."}, "notes": ["The moments are spins alone, and a site's is that within a sphere whose radius is about 0.4 of its atom's shortest bond.", "A label such as Ti3 counts that element's sites, in the structure's order."], "caution": "Some of these results are doubtful; see the notes after them.", "values": {"magnetic_order": "antiferromagnetic", "kind_of_order_is_decided_in_this_method": true, "net_moment_μB_per_formula_unit": 0.0, "site_moments_μB": {"Ti3": [0.03, -0.03], "Ti4": [0.29, -0.29]}, "list_of_orders": [{"order": "the ground state's order (spins opposed in all of the Ti4–Ti4 pairs at 3.08 Å)", "energy_meV_per_magnetic_atom": -3.2}, {"order": "no moments", "energy_meV_per_magnetic_atom": 0}]}, "structure": {"cell": {"a": 3.091, "b": 4.525, "c": 18.902}, "sites": [["Ti", "2a", 0, 0, 0], ["Ti", "4i", 0, 0, 0.2644], ["Ti", "4j", 0.5, 0, 0.1312], ["Ti", "4j", 0.5, 0, 0.3894], ["Rh", "2c", 0.5, 0.5, 0]], "relaxed_in": "r²SCAN", "starting_structure": "a calculated one from the Alexandria database"}, "ground_state": {"method": "r²SCAN", "program": "dft", "energy_above_hull_meV_per_atom": 48}, "notes_on_the_results": {"notes": ["By their coarse meshes of k-points, the list's energies can be several meV off.", "Spins are opposed in all of the Ti4–Ti4 pairs at 3.09 Å and in all at 4.18 Å. Only some starts reach its moments, and DFT often gives such a metal moments that the real one lacks, so this one's may not be real.", "This is the lowest state found from nine collinear starts. The list's distances and energies, per magnetic atom, are from rougher runs with fewer k-points, on the structure relaxed from parallel spins. With the two compared states relaxed and with the full k-points, this state lies 4.5 meV per magnetic atom below the state without moments. The atoms that count as magnetic here are 2/7 of the Ti."]}}